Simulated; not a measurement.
{"formula": "CaMgSi", "space_group": "Pnma", "property": "relaxed structure and ground state", "method": {"name": "r²SCAN0", "program": "dft", "in_general": "The crystal is relaxed with density functional theory in a plane-wave PAW code, using r²SCAN0, a hybrid of r²SCAN with a quarter of exact exchange, with spin. DFT starts from a learned potential's guess (PET-MAD or PET-OMat) where that lies near the starting structure, and from the starting structure too where the guess goes far. A few collinear magnetic orders are tried wherever a moment survives, and the relaxation keeps the starting symmetry unless such an order lowers it. All this is at 0 K, for perfectly ordered crystals, without zero-point energy, spin–orbit coupling, a Hubbard U or long-range dispersion forces. Here r²SCAN relaxes each crystal first and searches its magnetic orders. r²SCAN0 then relaxes it again on a coarser k-mesh, and its energy is corrected to the usual mesh by the change that r²SCAN shows between the two. In HSE06, where we tested it, that leaves an error of about 2 meV per atom in an insulator, and up to 20 in a metal. Where both functionals give a crystal no moments and a gap of over 0.15 eV, and r²SCAN shows that the coarser mesh displaces its structure, that is corrected in the same way.", "caveats": ["Here k is in the reciprocal axes of the conventional cell. r²SCAN0 is meant for wide gaps. In our tests, those that it put under 5 eV were 0.8 eV too wide on average."]}, "values": {"volume_Å3_per_atom": 22.77, "density_g_per_cm3": 2.25, "formation_energy_eV_per_atom": -0.512, "band_gap_eV": 1.0, "least_direct_gap_eV": 1.02, "magnetic_order": "none"}, "structure": {"cell": {"a": 7.469, "b": 4.431, "c": 8.259}, "sites": [["Ca", "4c", 0.0186, 0.25, 0.1816], ["Mg", "4c", 0.1437, 0.25, 0.5642], ["Si", "4c", 0.2716, 0.25, 0.8865]], "relaxed_in": "r²SCAN0", "starting_structure": "a measured one from the Crystallography Open Database", "before_relaxation": {"space_group": "Pnma", "cell": {"a": 7.475, "b": 4.427, "c": 8.315}, "sites": [["Ca", "4c", 0.0194, 0.25, 0.1808], ["Mg", "4c", 0.1442, 0.25, 0.5638], ["Si", "4c", 0.2707, 0.25, 0.8856]]}}, "measured": ["Measured at an unlisted temperature: a = 7.475 Å, b = 4.427 Å and c = 8.315 Å (Whalen et al., Chemistry of Materials, 2010; COD 4000954). The relaxed volume is 0.7% smaller. In the measured cell, the relaxed fractional coordinates put every atom within 0.01 Å of its measured place."], "notes_on_the_results": {"notes": ["Relaxed CaMgSi: space group Pnma, 12 atoms in the primitive cell, 22.77 Å³ per atom, 2.25 g/cm³", "Neighbours: Ca has 5 Si (1 at 3.08, 2 at 3.15 and 2 at 3.20 Å), 6 Mg at 3.28 to 3.49 Å and 2 Ca at 3.74 Å. Mg has 4 Si (2 at 2.73, 1 at 2.81 and 1 at 2.83 Å), 2 Mg at 3.26 Å and 6 Ca at 3.28 to 3.49 Å. Si has 4 Mg (2 at 2.73, 1 at 2.81 and 1 at 2.83 Å) and 5 Ca (1 at 3.08, 2 at 3.15 and 2 at 3.20 Å).", "Formation energy: −0.512 eV per atom, from fcc Ca (space group Fm-3m), hcp Mg (space group P6_3/mmc) and Si (space group Fd-3m).", "Magnetism: no moments.", "r²SCAN had relaxed the crystal to 22.80 Å³ per atom.", "Band gap (r²SCAN0): 1.00 eV, indirect, from Γ to the zone-boundary point k = (0, 0.5, 0.5). The least direct gap is 1.02 eV, at Γ. On this structure r²SCAN's gap is 0.15 eV, and direct. Here k is in the reciprocal axes of the conventional cell. r²SCAN0 is meant for wide gaps. In our tests, those that it put under 5 eV were 0.8 eV too wide on average."]}, "run_times": {"this_calculation": ["r²SCAN single point, 6 runs (12 atoms): from 6 s (54 k-points, light settings) to 21 s (192 k-points) on 4 vCPUs, summing to 66 s.", "r²SCAN relaxation (12 atoms, 72 k-points, 5 steps): 7 s on 16 vCPUs (AMD EPYC).", "r²SCAN0 relaxation (12 atoms, 45 k-points, 3 steps): 34 s on 16 vCPUs (AMD EPYC).", "r²SCAN single point with band energies (12 atoms, 90 k-points, bands at 120 k-points): 13 s on 16 vCPUs (Intel Xeon).", "r²SCAN single point with band energies (12 atoms, 90 k-points, bands at 32 k-points): 26 s on 4 vCPUs (Intel Xeon).", "r²SCAN0 single point (12 atoms, 54 k-points): 28 s on 16 vCPUs (AMD EPYC).", "r²SCAN0 single point with band energies, 2 runs (12 atoms, 54 k-points): 20 s (bands at 1 k-point) and 37 s (bands at 2 k-points) on 16 vCPUs.", "Together these used 43 vCPU-minutes."]}}